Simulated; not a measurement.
{"formula": "Fe(SO4)F", "space_group": "P-1", "property": "effective masses", "method": {"name": "r²SCAN+U without spin–orbit coupling or phonons, as the bare bands' conductivity masses, averaged over each edge's carriers at 300 K", "program": "The DFT code and BoltzTraP2 26.3.1"}, "notes": ["A carrier's mass is the harmonic mean over directions.", "The distance to the next band is the least at one k-point, among the states within 0.1 eV of the edge.", "The moments are held in their order, which a real crystal may have lost at 300 K. Another order, even of nearly the same energy, can halve or double a heavy mass.", "Values are capped at 50 mₑ. A heavier mass is only rough, and the interpolation's noise can make it far too light.", "These masses can depend strongly on the U, and with the same U two codes differed by a quarter in one of our tests. Real carriers in such a crystal may hop as small polarons, which are left out.", "The remaining notes are on the crystal's structure and ground state.", "In our tests on oxides, the gap in r²SCAN with a U missed measured ones by 0.5 eV on average, and was about as often too wide as too narrow.", "r²SCAN+U can choose the wrong magnetic order, or give one to a crystal that really has none."], "caution": "Some of these results are doubtful; see the notes after them.", "values": {"electron_mass_mₑ": 22, "electron_masses_by_direction_mₑ": {"along [011]": 8.2, "at 10° from the normal to the bc plane": "over 50", "at 24° from [01−1]": "over 50"}, "electron_density_of_states_mass_mₑ": 20, "effective_density_of_conduction_states_at_300_K_per_cm3": 2.3e+21, "distance_to_the_next_conduction_band_of_its_spin_eV": 0.0, "hole_mass_mₑ": 4.6, "hole_masses_by_direction_mₑ": {"at 21° from [1−1−1]": 2.5, "at 10° from [110]": 5.3, "at 13° from [01−1]": 15}, "hole_density_of_states_mass_mₑ": 4.5, "effective_density_of_valence_states_at_300_K_per_cm3": 2.4e+20, "distance_to_the_next_valence_band_of_its_spin_eV": 0.05}, "structure": {"cell": {"a": 5.185, "b": 5.148, "c": 7.374, "alpha": 68.37, "beta": 68.73, "gamma": 84.44}, "sites": [["Fe", "1a", 0, 0, 0], ["Fe", "1g", 0, 0.5, 0.5], ["S", "2i", 0.3624, 0.0719, 0.262], ["O", "2i", 0.2429, 0.2086, 0.4162], ["O", "2i", 0.2249, 0.1639, 0.1059], ["O", "2i", 0.3409, 0.8458, 0.8421], ["O", "2i", 0.3305, 0.7651, 0.3705], ["F", "2i", 0.0597, 0.3465, 0.7634]], "relaxed_in": "r²SCAN+U (U = 2.5 eV on Fe)", "starting_structure": "a calculated one from the Materials Project"}, "ground_state": {"method": "r²SCAN+U", "program": "dft", "energy_above_hull_meV_per_atom": 0, "magnetic_order": "antiferromagnetic"}, "notes_on_the_results": {"notes": ["Electrons: 8.15 mₑ along [011], 110 at 10° from the normal to the bc plane and 420 at 24° from [01−1], with a harmonic mean of 22.3. Their density-of-states mass, with all bands and valleys, is 20.1 mₑ. At the edge's own wavevector, the next band of its spin lies 0.09 eV higher. Among the states within 0.1 eV of the edge, that vertical distance falls to zero.", "The magnetic cell is twice as large as the crystal's primitive cell. That folds the bands, so the next band can be the same one, brought from another wavevector."], "on_the_method": {"known_error": "We have no test on magnets or on bands as narrow as its electrons' and holes', whose masses depend strongly on the functional and the U, and whose real carriers often hop as small polarons."}}, "run_times": {"this_property": ["r²SCAN+U single point with band energies, 5 runs (28 atoms, 120 k-points, spin-polarised): from 48 s (bands at 75 k-points) to 68 s (bands at 320 k-points) on 16 vCPUs (AMD EPYC), summing to 4.9 min.", "BoltzTraP2, band interpolation and Boltzmann transport (28 atoms, 26 bands, 429 irreducible k-points): 13 s on 4 vCPUs (Intel Xeon).", "Together these used 79 vCPU-minutes."]}}